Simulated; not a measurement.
{"formula": "GaAs", "space_group": "F-43m", "property": "point defect", "of": {"defect": "Te on As's site"}, "method": {"name": "r²SCAN supercell at one k-point, searched from several starting structures in PBEsol, corrected for its size, and set against HSE06's band edges, with the energies of the states that are stable or nearly so from a larger supercell of 128 atoms", "program": "VASP 6.6.1, with our DFT code for the band edges and the permittivity, and pydefect 0.10.1 for the correction", "known_error": "Twenty donors' levels were 0.15 eV from measured ones on average, but the seven deeper than 0.1 eV were 0.4 off and the worst 1.4; formation energies were 0.5 eV off for Schottky and Frenkel pairs, nearly all in halides, and a like calculation of neutral oxygen vacancies was 0.8 eV off; those tests had no larger supercell."}, "notes": ["Charges from +1 to −1 were calculated, in a supercell of 54 atoms whose images lie 12.0 Å apart. There, at one mean-value k-point, away from Γ, VASP relaxed nine defect structures with PBEsol, and then, with r²SCAN, the best at each charge that the defect held. A relaxation stops, often at its first step in the second functional, once it is predicted to gain under 4 meV more in the first or 8 meV in the second, and that gain is counted. One that runs out of steps may have up to 50 meV left. The size correction (after Kumagai and Oba) uses a static permittivity of 13.6.", "A DX centre isn't ruled out, since the search has missed that deep state of charge −1 in other such donors. Only the nearest neighbours are listed, so longer bonds may be left out."], "caution": "Some of these results are doubtful; see the notes after them.", "values": {"host_band_gap_eV": 1.35, "stable_charges": [1, 0], "further_charges_may_be_stable": true, "transition_levels": [{"charges": "+1/0", "above_valence_band_eV": 1.35, "below_conduction_band_eV": 0.01, "kind": "shallow donor"}], "formation_energy_with_fermi_level_at_valence_band_top_eV": {"+1": -0.2, "0": 1.14}, "formation_energy_with_fermi_level_in_mid_gap_eV": 0.47, "growth_for_these_energies": {"favours_the_defect": "most", "chemical_potentials_from_elements_at_0_K_eV": {"Te": -0.26, "As": -0.27}, "in_equilibrium_with": ["solid GaTe from the Materials Project"]}}, "measured": ["Measured on GaAs (F-43m): defect level below the conduction band 0.00589 eV (for Te, donor).", "Measured on GaAs (F-43m): defect level below the conduction band 5.8 meV (for Te, donor, As site).", "Measured on GaAs (F-43m): defect level below the conduction band 0.0058 eV (for Te, donor, As site)."], "structure": {"cell": {"a": 5.666}, "sites": [["Ga", "4a", 0, 0, 0], ["As", "4c", 0.25, 0.25, 0.25]], "relaxed_in": "r²SCAN", "starting_structure": "a measured one from the Crystallography Open Database"}, "ground_state": {"method": "r²SCAN", "program": "our DFT code", "energy_above_hull_meV_per_atom": 0, "magnetic_order": "none"}, "notes_on_the_results": {"notes": ["Aligned by the mean electrostatic potential, HSE06's valence-band top lies 0.16 eV below r²SCAN's, and its conduction-band bottom 0.25 eV above r²SCAN's, whose gap is 0.94 eV with the supercell's settings. Unless it is said below, a deep level stays put while those edges move, so its depth changes by that edge's shift.", "With r²SCAN, VASP also relaxed the states that are stable or nearly so in a larger supercell, of 128 atoms whose images lie 16.0 Å apart, and corrected them likewise. That changed their energies by −0.02 eV at +1. The results include those changes, while the structures and any other state's energy are the first cell's. Counting from the valence-band top, the first cell alone gave (+1/0) shallow, under 0.01 eV from the conduction-band bottom by a hydrogen-like model.", "The level (+1/0) is shallow: no deeper state of its electron was found by a search that began in PBEsol, and a hydrogen-like model with a calculated band mass of 0.072 free-electron masses binds it by under 0.01 eV.", "At a charge of +1, it has 4 Ga at 2.67 Å, where As had 4 Ga at 2.45 Å.", "With the Fermi level at the valence-band top, the formation energy is 3.51 eV at a charge of −1. By these runs that charge is never stable, and in a larger cell the defect may not keep it.", "With the Fermi level less than 0.20 eV above the valence-band top its energy is below zero, so it would form until it had pushed the Fermi level back.", "The remaining notes are on the crystal's structure and ground state.", "At its size, the gap in r²SCAN is typically 20 to 40% too narrow, by our tests, and can be under half the real one."]}, "run_times": {"this_property": ["Our DFT code, r²SCAN single point (2 atoms, 6×6×6 k-mesh): 3 s on 4 vCPUs (AMD EPYC).", "Our DFT code, HSE06 single point with band energies (2 atoms, 7×7×7 k-mesh, bands at 1 k-point): 8 s on 16 vCPUs (AMD EPYC).", "Our DFT code, r²SCAN single point with band energies (2 atoms, 7×7×7 k-mesh, bands at 4 k-points): 4 s on 4 vCPUs (AMD EPYC).", "Our DFT code, r²SCAN DFPT Γ-point phonons, permittivity and Born charges with their ground state (2 atoms, 8×8×8 k-mesh, 8×8×8 k-mesh for the density and further k-points of its own for the field's response): 16 s on 4 vCPUs (Intel Xeon).", "pydefect, finite-size charge corrections, 9 runs: 2 to 3 s each on 4 vCPUs (AMD EPYC), summing to 24 s.", "Its runs, timed or not, include those on the perfect crystal, and any on an element, but not those behind its hull of competing phases."]}}